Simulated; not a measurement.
{"material": "amorphous Si₀.₉La₀.₁O₁.₄₂N₀.₃₅ on GaAs", "family": "amorphous insulators on silicon, germanium and other cubic channels", "design": {"channel": "GaAs", "host": "Si", "guest": "La", "share": 0.1, "nitrogen": 0.2}, "what": "one periodic stack of amorphous Si₀.₉La₀.₁O₁.₄₂N₀.₃₅ and GaAs(001), with two interfaces", "formula": "Ga48La5As40N21O84Si48", "method": "A stack is periodic, with two abrupt interfaces on GaAs(001), and has no native oxide, interlayer, hydrogen or fixed charge. Both of the channel's faces end in Ga. The insulator has just enough extra anions to take the electrons of the faces' cut bonds. The insulator was melted and quenched between the faces by the learned potential PET-MAD, with every mass set to 25 u, under restraints that keep the channel whole, its back bonds free of anions, the anions apart and the film unpolarised. Then r²SCAN relaxed it for up to about eight steps at one k-point, with the channel's inner planes held, and lined up the two sides by the potentials at their atoms. The insulator's edges are medians over 6 cells of the glass alone, which PET-MAD quenched and r²SCAN relaxed. They are from PBE0 with 1/ε∞ of exact exchange, in one snapshot of PET-MAD's zero-point and 300 K vibrations. The channel's edges are HSE06's at r²SCAN's lattice, with the valence edge raised as spin–orbit coupling raises r²SCAN's. The code is our DFT code, but for the channel's lattice and spin–orbit shift and the glass's ε∞, which are VASP's.", "check_against_measurements": {"summary": "This method failed its check, against internal photoemission from one group on 12 channels and photoemission from seven groups on silicon. Between channels, a change in the insulator's conduction edge over the channel's valence edge was 0.68 eV off (root mean square), where 0.5 was allowed and predicting no change gives 0.70. A change of insulator was 0.69 eV off for electrons, against 0.64, and 0.87 for holes, against 0.92. Without silica, both were about twice as far off as predicting no change. Against internal photoemission, the conduction edges of insulators other than silica lay 0.5 eV too low on silicon, on average, and 0.5 eV too high on germanium. Barriers for holes were 0.7 eV too high on average, and Al₂O₃'s and HfO₂'s on silicon 0.9 to 2.3 eV too high. Nine of the alloy channels weren't compared, SiGe among them. The channel's gap, which the barrier for electrons subtracts, is unchecked, as are the density, the permittivity and the bonds.", "properties": {}}, "caveats": ["The potential feels no long-range field, and it sets where the ions near the interface end up, and so the interface's dipole. Melting eight pairs again in r²SCAN moved their mean barriers by up to 0.7 eV, and the standard errors leave that out.", "A stack has a gap if r²SCAN gives it over 0.3 eV at its one k-point. The others are averaged in, and the mean is unsound if they are the majority.", "By our own rule, a cell is partly crystallised if its cations' strongest Bragg peak is over half a perfect crystal's. Glassy ones have 0.15 to 0.4 of it, and some lie between.", "The hybrid's gaps of these glasses can miss those of real films by about 2 eV either way. Silica's is 9.9 eV against a measured 8.9 (Afanas'ev and Stesmans, 2000)."], "this_stack": {"electron_barrier_ev": 3.708, "hole_barrier_ev": 2.03, "r2scan_gap_at_one_k_point_ev": 1.103}, "mean_of_all_stacks": {"electron_barrier_ev": 3.13, "hole_barrier_ev": 2.609, "percent_with_a_gap": 80.0}, "partly_crystallised": false, "strongest_bragg_peak_of_the_cations": 0.23, "mean_atom_of_the_channel_faces": {"bonds_to_insulator_anions": 1.812, "bonds_to_insulator_cations": 0.125, "bonds_along_the_face": 0.0, "share_with_under_four_bonds": 0.25}, "largest_force_left_ev_angstrom": 0.062, "quench_ps": 13.8, "structure_from_learned_potential": {"lattice_angstrom": [[11.336, 0.0, 0.0], [0.0, 11.336, 0.0], [0.0, 0.0, 32.305]], "sites_fractional": [["Ga", 0.9932, 0.0007, 0.4259], ["Ga", 0.2302, 0.2804, 0.4466], ["Ga", 0.0306, 0.5489, 0.4403], ["Ga", 0.2253, 0.7339, 0.4222], ["Ga", 0.4832, 0.0022, 0.4354], ["Ga", 0.7693, 0.263, 0.4349], ["Ga", 0.4782, 0.4704, 0.4377], ["Ga", 0.7448, 0.7913, 0.4489], ["As", 0.1226, 0.3937, 0.395], ["As", 0.3573, 0.1386, 0.399], ["As", 0.1241, 0.8812, 0.3854], ["As", 0.3819, 0.6207, 0.3941], ["As", 0.6236, 0.3717, 0.3937], ["As", 0.8748, 0.1343, 0.3885], ["As", 0.6189, 0.8816, 0.3963], ["As", 0.8612, 0.6379, 0.4038], ["Ga", 0.0066, 0.2595, 0.3497], ["Ga", 0.2575, 0.0092, 0.3488], ["Ga", 0.9892, 0.743, 0.351], ["Ga", 0.2524, 0.5017, 0.3493], ["Ga", 0.497, 0.2466, 0.3514], ["Ga", 0.748, 0.0008, 0.3497], ["Ga", 0.5029, 0.7514, 0.3505], ["Ga", 0.75, 0.505, 0.3533], ["As", 0.125, 0.125, 0.3071], ["As", 0.375, 0.375, 0.3071], ["As", 0.125, 0.625, 0.3071], ["As", 0.375, 0.875, 0.3071], ["As", 0.625, 0.125, 0.3071], ["As", 0.875, 0.375, 0.3071], ["As", 0.625, 0.625, 0.3071], ["As", 0.875, 0.875, 0.3071], ["Ga", 0.0, 0.0, 0.2632], ["Ga", 0.25, 0.25, 0.2632], ["Ga", 0.0, 0.5, 0.2632], ["Ga", 0.25, 0.75, 0.2632], ["Ga", 0.5, 0.0, 0.2632], ["Ga", 0.75, 0.25, 0.2632], ["Ga", 0.5, 0.5, 0.2632], ["Ga", 0.75, 0.75, 0.2632], ["As", 0.125, 0.375, 0.2193], ["As", 0.375, 0.125, 0.2193], ["As", 0.125, 0.875, 0.2193], ["As", 0.375, 0.625, 0.2193], ["As", 0.625, 0.375, 0.2193], ["As", 0.875, 0.125, 0.2193], ["As", 0.625, 0.875, 0.2193], ["As", 0.875, 0.625, 0.2193], ["Ga", 0.0, 0.25, 0.1755], ["Ga", 0.25, 0.0, 0.1755], ["Ga", 0.0, 0.75, 0.1755], ["Ga", 0.25, 0.5, 0.1755], ["Ga", 0.5, 0.25, 0.1755], ["Ga", 0.75, 0.0, 0.1755], ["Ga", 0.5, 0.75, 0.1755], ["Ga", 0.75, 0.5, 0.1755], ["As", 0.125, 0.125, 0.1316], ["As", 0.375, 0.375, 0.1316], ["As", 0.125, 0.625, 0.1316], ["As", 0.375, 0.875, 0.1316], ["As", 0.625, 0.125, 0.1316], ["As", 0.875, 0.375, 0.1316], ["As", 0.625, 0.625, 0.1316], ["As", 0.875, 0.875, 0.1316], ["Ga", 0.9941, 0.009, 0.0841], ["Ga", 0.2476, 0.2522, 0.0867], ["Ga", 0.009, 0.4912, 0.0906], ["Ga", 0.2535, 0.749, 0.0885], ["Ga", 0.5111, 0.9948, 0.0892], ["Ga", 0.7453, 0.2495, 0.0824], ["Ga", 0.4987, 0.5007, 0.0894], ["Ga", 0.7569, 0.7454, 0.0889], ["As", 0.1203, 0.377, 0.0409], ["As", 0.393, 0.1272, 0.0462], ["As", 0.1228, 0.8624, 0.0436], ["As", 0.3899, 0.6365, 0.0437], ["As", 0.6086, 0.3809, 0.0433], ["As", 0.8793, 0.1334, 0.0306], ["As", 0.6379, 0.873, 0.0456], ["As", 0.886, 0.6134, 0.0492], ["Ga", 0.9485, 0.338, 0.9851], ["Ga", 0.2531, 0.003, 0.0147], ["Ga", 0.0069, 0.7214, 0.9996], ["Ga", 0.2563, 0.5162, 0.0057], ["Ga", 0.4999, 0.2396, 0.9918], ["Ga", 0.8007, 0.9428, 0.9997], ["Ga", 0.5425, 0.7323, 0.9989], ["Ga", 0.7382, 0.5206, 0.0047], ["O", 0.5137, 0.8502, 0.7231], ["O", 0.3473, 0.0173, 0.7746], ["O", 0.5792, 0.56, 0.4696], ["Si", 0.3542, 0.1764, 0.6005], ["N", 0.1102, 0.2429, 0.4882], ["O", 0.5243, 0.1652, 0.8647], ["O", 0.5891, 0.6993, 0.669], ["Si", 0.1508, 0.8414, 0.6033], ["O", 0.1469, 0.4671, 0.5718], ["Si", 0.3905, 0.5854, 0.852], ["O", 0.9298, 0.7858, 0.5071], ["O", 0.0476, 0.475, 0.4945], ["O", 0.9942, 0.0634, 0.8368], ["Si", 0.6921, 0.6617, 0.7023], ["Si", 0.4195, 0.1309, 0.7585], ["Si", 0.6028, 0.1194, 0.8255], ["O", 0.8093, 0.0742, 0.9058], ["O", 0.2452, 0.899, 0.9177], ["Si", 0.6323, 0.608, 0.7972], ["O", 0.781, 0.7585, 0.5697], ["O", 0.95, 0.4091, 0.814], ["Si", 0.1308, 0.6257, 0.8522], ["O", 0.0081, 0.6392, 0.8258], ["Si", 0.9609, 0.0078, 0.5786], ["Si", 0.8462, 0.4751, 0.6495], ["O", 0.4768, 0.8169, 0.9563], ["O", 0.2212, 0.0777, 0.9678], ["Si", 0.7959, 0.1912, 0.8795], ["Si", 0.0483, 0.172, 0.8648], ["O", 0.8179, 0.3383, 0.7514], ["O", 0.0742, 0.0816, 0.556], ["O", 0.7916, 0.8625, 0.8522], ["N", 0.6774, 0.6554, 0.9781], ["O", 0.7338, 0.1778, 0.8342], ["Si", 0.8425, 0.447, 0.7833], ["O", 0.1512, 0.6983, 0.6226], ["O", 0.2894, 0.0521, 0.6863], ["Si", 0.2893, 0.452, 0.5722], ["Si", 0.4285, 0.0515, 0.6724], ["Si", 0.9916, 0.3338, 0.4954], ["O", 0.3209, 0.0986, 0.8914], ["O", 0.0456, 0.1721, 0.7671], ["Si", 0.4826, 0.7931, 0.6799], ["Si", 0.6484, 0.7646, 0.5473], ["O", 0.292, 0.8977, 0.8385], ["O", 0.3675, 0.7063, 0.8805], ["O", 0.1838, 0.5466, 0.678], ["O", 0.3752, 0.3522, 0.466], ["Si", 0.7985, 0.3843, 0.5593], ["Si", 0.2591, 0.6385, 0.773], ["N", 0.3935, 0.0435, 0.5724], ["O", 0.5639, 0.4353, 0.9405], ["N", 0.291, 0.4699, 0.9498], ["Si", 0.9193, 0.8063, 0.7121], ["O", 0.4084, 0.4677, 0.8805], ["Si", 0.1222, 0.1021, 0.5092], ["O", 0.9304, 0.2498, 0.8773], ["O", 0.652, 0.2983, 0.6983], ["N", 0.4763, 0.1986, 0.516], ["Si", 0.3271, 0.5631, 0.6923], ["O", 0.7129, 0.2678, 0.5542], ["O", 0.9702, 0.6162, 0.5582], ["Si", 0.4007, 0.0686, 0.5204], ["Si", 0.4509, 0.1411, 0.9064], ["N", 0.0448, 0.0023, 0.4804], ["O", 0.4446, 0.1624, 0.6396], ["O", 0.567, 0.8458, 0.8792], ["Si", 0.3066, 0.6879, 0.6198], ["O", 0.6499, 0.2233, 0.9698], ["Si", 0.2215, 0.042, 0.9203], ["La", 0.5031, 0.3919, 0.7306], ["Si", 0.7896, 0.2807, 0.7056], ["O", 0.9751, 0.778, 0.7584], ["N", 0.465, 0.9205, 0.6465], ["O", 0.8942, 0.3371, 0.4596], ["O", 0.8688, 0.992, 0.538], ["O", 0.3417, 0.4738, 0.5259], ["O", 0.5469, 0.8468, 0.5699], ["O", 0.1236, 0.5988, 0.7594], ["O", 0.7898, 0.4451, 0.604], ["N", 0.776, 0.7771, 0.7133], ["O", 0.7255, 0.3094, 0.8981], ["Si", 0.1437, 0.4945, 0.9378], ["O", 0.6497, 0.7471, 0.807], ["Si", 0.0039, 0.0454, 0.7852], ["O", 0.4932, 0.0898, 0.7154], ["O", 0.7605, 0.5566, 0.6765], ["O", 0.1334, 0.6605, 0.4569], ["O", 0.8514, 0.922, 0.4529], ["O", 0.5904, 0.6306, 0.5483], ["O", 0.1403, 0.7556, 0.8731], ["Si", 0.9961, 0.6467, 0.7745], ["N", 0.4246, 0.2596, 0.9375], ["O", 0.9753, 0.5357, 0.6399], ["O", 0.8723, 0.3529, 0.6727], ["Si", 0.6169, 0.2483, 0.5174], ["N", 0.2558, 0.5873, 0.8247], ["O", 0.6808, 0.2032, 0.4766], ["O", 0.1227, 0.9588, 0.7826], ["N", 0.3484, 0.3087, 0.5719], ["N", 0.6137, 0.979, 0.8121], ["O", 0.4987, 0.5844, 0.8187], ["O", 0.8802, 0.9963, 0.7706], ["O", 0.0081, 0.722, 0.684], ["O", 0.7006, 0.8727, 0.9424], ["O", 0.5513, 0.3918, 0.5207], ["Si", 0.7724, 0.7384, 0.9502], ["O", 0.2222, 0.165, 0.62], ["O", 0.1065, 0.5336, 0.8898], ["Si", 0.2721, 0.8148, 0.8781], ["Si", 0.074, 0.6197, 0.6601], ["Si", 0.4312, 0.9074, 0.5941], ["La", 0.8652, 0.4851, 0.8779], ["Si", 0.2563, 0.9159, 0.79], ["O", 0.2653, 0.0859, 0.5035], ["O", 0.3422, 0.2491, 0.7527], ["Si", 0.1774, 0.0761, 0.6564], ["N", 0.3475, 0.5602, 0.7434], ["O", 0.4614, 0.9728, 0.4895], ["N", 0.0167, 0.8531, 0.5793], ["N", 0.7338, 0.5077, 0.8135], ["O", 0.1469, 0.2531, 0.8451], ["Si", 0.9213, 0.7518, 0.5564], ["O", 0.116, 0.6045, 0.9719], ["Si", 0.0273, 0.4911, 0.5471], ["O", 0.2692, 0.7831, 0.7705], ["N", 0.9042, 0.0618, 0.6201], ["N", 0.9424, 0.363, 0.5457], ["O", 0.1521, 0.9476, 0.6353], ["Si", 0.6552, 0.8604, 0.8387], ["O", 0.536, 0.1795, 0.7849], ["N", 0.8065, 0.4154, 0.9643], ["O", 0.8297, 0.6747, 0.9102], ["O", 0.5172, 0.0302, 0.9298], ["O", 0.83, 0.1417, 0.6983], ["La", 0.9245, 0.9088, 0.8932], ["O", 0.9002, 0.5568, 0.7554], ["O", 0.0923, 0.0846, 0.9033], ["Si", 0.924, 0.9278, 0.4977], ["O", 0.9362, 0.9366, 0.6928], ["La", 0.1434, 0.3276, 0.7808], ["O", 0.0627, 0.1238, 0.6795], ["Si", 0.9295, 0.0668, 0.6702], ["Si", 0.6818, 0.3434, 0.9455], ["Si", 0.4196, 0.4088, 0.9272], ["O", 0.6719, 0.7958, 0.499], ["Si", 0.5607, 0.8929, 0.9265], ["O", 0.3354, 0.561, 0.6001], ["La", 0.6917, 0.9601, 0.7426], ["N", 0.8931, 0.8186, 0.9717], ["Si", 0.6175, 0.5269, 0.5158], ["N", 0.3606, 0.7001, 0.6679], ["O", 0.0505, 0.3869, 0.9432], ["Si", 0.406, 0.3401, 0.5208], ["N", 0.3034, 0.8141, 0.59], ["O", 0.7503, 0.4798, 0.524], ["O", 0.6278, 0.5955, 0.7446], ["O", 0.404, 0.4541, 0.6752]]}, "structure_after_r2scan": {"lattice_angstrom": [[11.336, 0.0, 0.0], [0.0, 11.336, 0.0], [0.0, 0.0, 32.305]], "sites_fractional": [["Ga", 0.9902, 0.9936, 0.4262], ["Ga", 0.2273, 0.271, 0.4472], ["Ga", 0.0299, 0.5443, 0.4409], ["Ga", 0.2245, 0.7309, 0.4248], ["Ga", 0.484, 0.0005, 0.4364], ["Ga", 0.7651, 0.2565, 0.4346], ["Ga", 0.4738, 0.4631, 0.4387], ["Ga", 0.7414, 0.7845, 0.4495], ["As", 0.1218, 0.3902, 0.3958], ["As", 0.3561, 0.1348, 0.3993], ["As", 0.1238, 0.8768, 0.3862], ["As", 0.3798, 0.617, 0.3953], ["As", 0.6217, 0.3694, 0.394], ["As", 0.874, 0.1298, 0.3888], ["As", 0.6172, 0.8783, 0.3965], ["As", 0.8607, 0.6343, 0.4044], ["Ga", 0.0052, 0.2578, 0.3502], ["Ga", 0.2555, 0.0062, 0.3491], ["Ga", 0.9875, 0.7404, 0.3514], ["Ga", 0.2503, 0.4999, 0.3499], ["Ga", 0.4956, 0.245, 0.3516], ["Ga", 0.7459, 0.9979, 0.35], ["Ga", 0.5002, 0.7489, 0.351], ["Ga", 0.7493, 0.5036, 0.3537], ["As", 0.125, 0.125, 0.3071], ["As", 0.375, 0.375, 0.3071], ["As", 0.125, 0.625, 0.3071], ["As", 0.375, 0.875, 0.3071], ["As", 0.625, 0.125, 0.3071], ["As", 0.875, 0.375, 0.3071], ["As", 0.625, 0.625, 0.3071], ["As", 0.875, 0.875, 0.3071], ["Ga", 0.0, 0.0, 0.2632], ["Ga", 0.25, 0.25, 0.2632], ["Ga", 0.0, 0.5, 0.2632], ["Ga", 0.25, 0.75, 0.2632], ["Ga", 0.5, 0.0, 0.2632], ["Ga", 0.75, 0.25, 0.2632], ["Ga", 0.5, 0.5, 0.2632], ["Ga", 0.75, 0.75, 0.2632], ["As", 0.125, 0.375, 0.2193], ["As", 0.375, 0.125, 0.2193], ["As", 0.125, 0.875, 0.2193], ["As", 0.375, 0.625, 0.2193], ["As", 0.625, 0.375, 0.2193], ["As", 0.875, 0.125, 0.2193], ["As", 0.625, 0.875, 0.2193], ["As", 0.875, 0.625, 0.2193], ["Ga", 0.0, 0.25, 0.1755], ["Ga", 0.25, 0.0, 0.1755], ["Ga", 0.0, 0.75, 0.1755], ["Ga", 0.25, 0.5, 0.1755], ["Ga", 0.5, 0.25, 0.1755], ["Ga", 0.75, 0.0, 0.1755], ["Ga", 0.5, 0.75, 0.1755], ["Ga", 0.75, 0.5, 0.1755], ["As", 0.125, 0.125, 0.1316], ["As", 0.375, 0.375, 0.1316], ["As", 0.125, 0.625, 0.1316], ["As", 0.375, 0.875, 0.1316], ["As", 0.625, 0.125, 0.1316], ["As", 0.875, 0.375, 0.1316], ["As", 0.625, 0.625, 0.1316], ["As", 0.875, 0.875, 0.1316], ["Ga", 0.9958, 0.0067, 0.0837], ["Ga", 0.248, 0.2508, 0.0865], ["Ga", 0.0093, 0.4908, 0.0903], ["Ga", 0.2542, 0.7478, 0.0884], ["Ga", 0.5104, 0.995, 0.0888], ["Ga", 0.7471, 0.2469, 0.0823], ["Ga", 0.4991, 0.4999, 0.0892], ["Ga", 0.7564, 0.7457, 0.0882], ["As", 0.1198, 0.3732, 0.0415], ["As", 0.3898, 0.1242, 0.0455], ["As", 0.121, 0.8573, 0.0436], ["As", 0.389, 0.6343, 0.044], ["As", 0.6069, 0.3751, 0.0439], ["As", 0.8807, 0.1306, 0.0308], ["As", 0.6364, 0.8735, 0.0451], ["As", 0.8834, 0.6104, 0.0491], ["Ga", 0.9472, 0.3327, 0.9855], ["Ga", 0.2518, 0.9964, 0.0137], ["Ga", 0.0051, 0.7173, 0.9992], ["Ga", 0.2537, 0.5143, 0.0063], ["Ga", 0.4992, 0.2317, 0.9913], ["Ga", 0.8002, 0.9411, 0.9991], ["Ga", 0.541, 0.7291, 0.9991], ["Ga", 0.7357, 0.5137, 0.005], ["O", 0.5064, 0.8383, 0.7231], ["O", 0.3412, 0.0055, 0.774], ["O", 0.575, 0.5499, 0.4709], ["Si", 0.3481, 0.1652, 0.6001], ["N", 0.1051, 0.2328, 0.4879], ["O", 0.5224, 0.1559, 0.8647], ["O", 0.5841, 0.6895, 0.6687], ["Si", 0.1461, 0.83, 0.6023], ["O", 0.1434, 0.4586, 0.5713], ["Si", 0.3879, 0.5745, 0.8517], ["O", 0.9225, 0.7756, 0.5064], ["O", 0.046, 0.4661, 0.4944], ["O", 0.9831, 0.0556, 0.836], ["Si", 0.6873, 0.6502, 0.7014], ["Si", 0.4129, 0.1191, 0.7578], ["Si", 0.5993, 0.1124, 0.8247], ["O", 0.8007, 0.0631, 0.9041], ["O", 0.2434, 0.8879, 0.9172], ["Si", 0.6265, 0.5996, 0.7959], ["O", 0.7763, 0.7482, 0.5696], ["O", 0.9377, 0.392, 0.814], ["Si", 0.1293, 0.6136, 0.8515], ["O", 0.0057, 0.6214, 0.8253], ["Si", 0.9552, 0.9972, 0.5783], ["Si", 0.8427, 0.462, 0.6497], ["O", 0.4728, 0.8117, 0.9569], ["O", 0.2136, 0.0667, 0.9669], ["Si", 0.7917, 0.1826, 0.8787], ["Si", 0.0428, 0.1614, 0.8636], ["O", 0.7978, 0.3258, 0.7518], ["O", 0.0681, 0.0722, 0.5561], ["O", 0.7817, 0.8402, 0.8528], ["N", 0.6768, 0.6515, 0.9804], ["O", 0.7287, 0.1751, 0.8334], ["Si", 0.8334, 0.4339, 0.7827], ["O", 0.1457, 0.6872, 0.622], ["O", 0.283, 0.0409, 0.6862], ["Si", 0.2855, 0.4418, 0.5721], ["Si", 0.4217, 0.0405, 0.6718], ["Si", 0.9879, 0.3253, 0.4951], ["O", 0.3182, 0.0904, 0.8917], ["O", 0.0384, 0.1572, 0.7656], ["Si", 0.4764, 0.7823, 0.6795], ["Si", 0.6433, 0.7541, 0.5475], ["O", 0.292, 0.8872, 0.8382], ["O", 0.364, 0.6943, 0.8808], ["O", 0.1783, 0.5369, 0.6779], ["O", 0.3715, 0.3432, 0.4669], ["Si", 0.7958, 0.3717, 0.5593], ["Si", 0.2568, 0.6252, 0.7723], ["N", 0.3885, 0.0328, 0.5722], ["O", 0.5635, 0.4265, 0.9425], ["N", 0.2923, 0.4634, 0.9514], ["Si", 0.915, 0.7931, 0.7122], ["O", 0.4076, 0.4589, 0.8813], ["Si", 0.1174, 0.0924, 0.5094], ["O", 0.9275, 0.239, 0.8789], ["O", 0.6473, 0.2836, 0.6945], ["N", 0.4726, 0.1887, 0.5165], ["Si", 0.3221, 0.5523, 0.6917], ["O", 0.7129, 0.2543, 0.5523], ["O", 0.9652, 0.6061, 0.5579], ["Si", 0.3962, 0.0591, 0.5203], ["Si", 0.4484, 0.1328, 0.9062], ["N", 0.042, 0.9909, 0.4808], ["O", 0.4377, 0.1522, 0.6396], ["O", 0.5597, 0.8399, 0.8791], ["Si", 0.3018, 0.6776, 0.6193], ["O", 0.651, 0.2153, 0.9717], ["Si", 0.2176, 0.0308, 0.9192], ["La", 0.4993, 0.3777, 0.7276], ["Si", 0.7832, 0.2682, 0.705], ["O", 0.9725, 0.761, 0.7581], ["N", 0.459, 0.91, 0.6463], ["O", 0.888, 0.33, 0.4604], ["O", 0.8636, 0.982, 0.5376], ["O", 0.3422, 0.4658, 0.5267], ["O", 0.5423, 0.8361, 0.5701], ["O", 0.1218, 0.5814, 0.7594], ["O", 0.7853, 0.4264, 0.605], ["N", 0.7717, 0.7638, 0.7141], ["O", 0.723, 0.2999, 0.899], ["Si", 0.1449, 0.4873, 0.9383], ["O", 0.6357, 0.7401, 0.8052], ["Si", 0.9976, 0.0319, 0.7847], ["O", 0.4867, 0.0789, 0.715], ["O", 0.7558, 0.5452, 0.6756], ["O", 0.1289, 0.6577, 0.4584], ["O", 0.8465, 0.916, 0.453], ["O", 0.5862, 0.6197, 0.5493], ["O", 0.1374, 0.7453, 0.8715], ["Si", 0.9938, 0.6291, 0.7735], ["N", 0.4243, 0.2516, 0.9377], ["O", 0.9707, 0.5234, 0.6393], ["O", 0.8721, 0.344, 0.6752], ["Si", 0.6132, 0.2374, 0.5166], ["N", 0.2539, 0.5744, 0.8244], ["O", 0.6726, 0.193, 0.4747], ["O", 0.1168, 0.9457, 0.7851], ["N", 0.3426, 0.2979, 0.5717], ["N", 0.6128, 0.9721, 0.8118], ["O", 0.4955, 0.572, 0.8186], ["O", 0.8755, 0.9776, 0.7709], ["O", 0.0028, 0.7102, 0.6833], ["O", 0.6957, 0.864, 0.9428], ["O", 0.5488, 0.3806, 0.5216], ["Si", 0.7707, 0.7331, 0.9511], ["O", 0.2164, 0.1521, 0.6196], ["O", 0.1065, 0.5258, 0.8907], ["Si", 0.2697, 0.8038, 0.8773], ["Si", 0.0689, 0.6086, 0.6592], ["Si", 0.4264, 0.8971, 0.5938], ["La", 0.8604, 0.4775, 0.8759], ["Si", 0.2516, 0.9034, 0.7899], ["O", 0.2608, 0.078, 0.5039], ["O", 0.3348, 0.2369, 0.7519], ["Si", 0.1718, 0.0629, 0.6557], ["N", 0.3463, 0.549, 0.7426], ["O", 0.4561, 0.9627, 0.4893], ["N", 0.0121, 0.8427, 0.5784], ["N", 0.7306, 0.5033, 0.8132], ["O", 0.1416, 0.2409, 0.8436], ["Si", 0.9159, 0.7416, 0.5557], ["O", 0.1169, 0.5974, 0.9734], ["Si", 0.0237, 0.4818, 0.5467], ["O", 0.2617, 0.7702, 0.7707], ["N", 0.897, 0.0468, 0.6202], ["N", 0.9396, 0.3538, 0.5455], ["O", 0.1474, 0.9332, 0.6356], ["Si", 0.6469, 0.8507, 0.8378], ["O", 0.5279, 0.17, 0.7846], ["N", 0.8048, 0.4062, 0.9658], ["O", 0.8317, 0.6646, 0.913], ["O", 0.514, 0.0236, 0.931], ["O", 0.8264, 0.1298, 0.6989], ["La", 0.9178, 0.8986, 0.8904], ["O", 0.8993, 0.5378, 0.7544], ["O", 0.089, 0.0717, 0.9014], ["Si", 0.9197, 0.9181, 0.4974], ["O", 0.9314, 0.9244, 0.6934], ["La", 0.1394, 0.3128, 0.7784], ["O", 0.0571, 0.1105, 0.6788], ["Si", 0.9241, 0.0535, 0.6701], ["Si", 0.6817, 0.3343, 0.9462], ["Si", 0.4194, 0.4011, 0.9278], ["O", 0.6662, 0.7863, 0.4992], ["Si", 0.5567, 0.8862, 0.9263], ["O", 0.3305, 0.5496, 0.6008], ["La", 0.6867, 0.9467, 0.7414], ["N", 0.8897, 0.8158, 0.9728], ["Si", 0.6139, 0.5161, 0.5169], ["N", 0.3549, 0.6898, 0.6675], ["O", 0.0526, 0.3803, 0.9453], ["Si", 0.4028, 0.3302, 0.5212], ["N", 0.2986, 0.8033, 0.5894], ["O", 0.7468, 0.4702, 0.5253], ["O", 0.6234, 0.5832, 0.7436], ["O", 0.3957, 0.4417, 0.6742]]}, "definitions": "The barrier for holes is the channel's valence edge less the insulator's, and that for electrons is the insulator's conduction edge less the channel's. By our own rule, the glass's valence edge passes over one filled level for every 20 anions, which in oxides usually puts it 0.2 to 0.7 eV under the highest, and with nitrogen can put it further. Its conduction edge passes over up to as many empty levels that are spread over fewer than ten atoms.", "run_times": ["r²SCAN and HSE06 on the channel's crystal in our DFT code (8 atoms): 46 s on 16 vCPUs (Intel Xeon).", "melt, quench and vibrations of the glass with PET-MAD, 6 runs (111 atoms): 949 to 2,438 s each on 4 vCPUs (AMD EPYC, Intel Xeon).", "r²SCAN relaxation of the glass in our DFT code, 6 runs (111 atoms): 104 to 341 s each on 16 vCPUs (AMD EPYC, Intel Xeon).", "levels of the glass in our DFT code, once with HSE06 and twice with dielectric-dependent PBE0, 6 runs (111 atoms): 205 to 1,278 s each on 16 vCPUs (AMD EPYC, Intel Xeon).", "melt and quench of the insulator on the channel with PET-MAD, 10 runs (246 atoms): 539 to 1,378 s each on 16 vCPUs (AMD EPYC, Intel Xeon).", "r²SCAN relaxation of the stack in our DFT code, 10 runs (246 atoms): 223 to 538 s each on 16 vCPUs (AMD EPYC, Intel Xeon)."]}